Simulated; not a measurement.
{"formula": "Ba3Y2F12", "space_group": "P4/mbm", "property": "effective masses", "method": {"name": "r²SCAN without spin–orbit coupling or phonons, as the bare bands' conductivity masses, averaged over each edge's carriers at 300 K", "program": "The DFT code and BoltzTraP2 26.3.1", "known_error": "We have no test on bands as narrow as its holes', whose masses depend strongly on the functional, and whose real carriers often hop as small polarons, while in our tests the electrons' masses of 12 semiconductors were 8% off HSE06's."}, "notes": ["A carrier's mass is the harmonic mean over directions.", "The distance to the next band is the least at one k-point, among the states within 0.1 eV of the edge.", "A density-of-states mass gives the effective density of states at 300 K, and can lie under the conductivity mass where a band isn't parabolic.", "The remaining notes are on the crystal's structure and ground state.", "The gap of a halide in r²SCAN is typically 25 to 35% too narrow, by our tests."], "structure": {"cell": {"a": 9.624, "c": 5.755}, "sites": [["Ba", "2a", 0, 0, 0], ["Ba", "4h", 0.1785, 0.6785, 0.5], ["Y", "4g", 0.3661, 0.8661, 0], ["F", "4f", 0, 0.5, 0.2332], ["F", "4g", 0.198, 0.698, 0], ["F", "16l", 0.0608, 0.2189, 0.2622]], "relaxed_in": "r²SCAN", "starting_structure": "a calculated one from the Materials Project"}, "values": {"electron_mass_mₑ": 1.2, "electron_masses_by_direction_mₑ": {"in the ab plane": 1.0, "along c": 1.7}, "electron_density_of_states_mass_mₑ": 1.1, "effective_density_of_conduction_states_at_300_K_per_cm3": 2.8e+19, "conduction_bottom_at": "Γ", "distance_to_the_next_conduction_band_eV": 0.23, "hole_mass_mₑ": 16, "hole_masses_by_direction_mₑ": {"in the ab plane": 13, "along c": 26}, "hole_density_of_states_mass_mₑ": 12, "effective_density_of_valence_states_at_300_K_per_cm3": 1.1e+21, "valence_top_at": "Γ", "distance_to_the_next_valence_band_eV": 0.0}, "ground_state": {"method": "r²SCAN", "program": "dft", "energy_above_hull_meV_per_atom": 30, "magnetic_order": "none"}, "run_times": {"this_property": ["r²SCAN single point with band energies, 5 runs (34 atoms, 16 k-points): from 13 s (bands at 18 k-points) to 74 s (bands at 320 k-points) on 16 vCPUs (AMD EPYC), summing to 3.3 min.", "BoltzTraP2, band interpolation and Boltzmann transport (34 atoms, 18 bands, 153 irreducible k-points): 7 s on 4 vCPUs (AMD EPYC).", "Together these used 53 vCPU-minutes."]}}